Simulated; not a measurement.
{"step": "MoHO2Br* + H* → MoO2Br* + H2*", "face": "Mo(110)", "about": "Part of a network of reactions for the thermal atomic layer deposition of Mo on itself. The slab was cut from the crystal at rev-vdW-DF2's lattice (a = 3.149 Å), and is 6.7 Å thick, with its lowest 50% of atoms held. In rev-vdW-DF2's tests of this slab with Cl, CO and an adatom, a finer k-mesh than the energies' moved an energy of adsorption by up to 0.03 eV (1.5%), a wider cell (where the site was the same) by 0.02 eV (0.8%), and more held layers by 0.02 eV (0.9%), where the percentages are of those energies' mean size. ", "method": "Plane-wave PAW DFT in our DFT code. rev-vdW-DF2 made the structures and vibrations, from starts that learned potentials proposed, and r²SCAN+rVV10, optB88-vdW and RPBE are single points on those structures. optB88-vdW is close kin to rev-vdW-DF2, so their agreement shows little, and RPBE has no dispersion, so it binds large fragments too weakly. A star marks what is adsorbed. Each fragment is alone in its cell on a clean face, where a film that grows is crowded and rough. Energies are electronic, with no zero-point energy unless they say so. The slab is Mo64, with its lowest 32 atoms held, in a cell of 1.12 nm² by 22.5 Å, with a dipole correction. Its k-mesh is 2×2 shifted for structures and 3×3 for energies, which are extrapolated from a Gaussian smearing of 0.2 eV. Each energy had a search for lower electronic states. rev-vdW-DF2's also tested for a magnet, and the other methods have spin only where it found one. Wavenumbers are with the slab held still, so by the reduced mass the stretch of a bond to one of its atoms is too low, by up to about half where that atom is much the lighter. Reactants and products are each at their lowest found, and apart, from runs that aren't among those timed here. For a metal complex that any cycle doses, a whole silane, H2, O2, O3 and N2O, that is only among the forms in which it lands from the gas. Atoms count as bonded within 1.22 times the sum of their covalent radii plus 0.1 Å, and hollows of different stacking aren't told apart.", "search": "The learned potential PET-MAD began 18 scans and 40 guesses with the bonds half made, and refined the lowest, which it also tried at 24 other places. Another learned potential climbed from 32 copies of the lowest tops. DFT tried 2 of the lowest paths, and a lower one may exist. Moves between sites and conformers are taken to be faster than the step. One calculator jumped between all these structures, which is the likely cause of any warning on its trajectory's energy.", "known_errors": ["Against 15 barriers of small molecules on Ru, Rh, Ir and NiAl, derived from measurements (three are those of functionals that match molecular beams, one of them RPBE), the mean absolute error was 0.41 eV (46% of the mean size) in rev-vdW-DF2, 0.50 (55%) in r²SCAN+rVV10, 0.35 (39%) in optB88-vdW and 0.16 (18%) in RPBE. On average rev-vdW-DF2 put the 7 from the gas 0.56 eV (77%) too low, the 5 splittings on the surface 0.29 eV (31%) too low and the 3 recombinations 0.28 eV (22%) too high. In rev-vdW-DF2, 29 differences between them of over 0.2 eV (0.87 on average) were 58% off, and 86% had the right sign. So rev-vdW-DF2 missed our pass mark (0.2 eV and 25%, with differences under 50% off and 85% right in sign). RPBE met it. Trends between faces are barely tested. No measured case had a halogen, a precursor or a large ligand, or was on Mo or a silicide.", "In all 26 whole reactions that were checked against tabulated enthalpies (of metal halides, carbonyls and RuO₄), all four methods put the way from the gaseous precursor to the film too far uphill, by a mean 1.6 to 1.9 eV a molecule (47% to 57% of the mean size). Their spread doesn't show this error, and how it's shared among the steps is unknown.", "A random 162 steps were searched again on PET-MAD alone, about three times as hard and from another seed. In rev-vdW-DF2 its top was over 0.1 eV lower (about 14% of a typical barrier) in 24, and that much higher in 11. Only 10 of the lower ones were converged saddles that lead to the products, and those were at most 0.5 eV lower.", "As a test of the program alone, VASP made r²SCAN+rVV10 single points on the same structures for 1099 steps of smaller fragments without spin. Its barriers differed from our DFT code's by a mean 0.004 eV (0.6% of their mean size), and by at most 0.03."], "outcome": "The top is a saddle that was converged on DFT's forces, with a negative curvature along its mode. DFT relaxations from its two sides gave the structures before and after it. Those could stop at 0.05 eV/Å, so either may be a shelf and no true minimum.", "top_above_the_reactants_eV": {"rev-vdW-DF2": 1.17, "r²SCAN+rVV10": 1.26, "optB88-vdW": 1.17, "RPBE": 1.12, "range": "0.14 eV, 12% of their mean size (0.09 eV without RPBE)"}, "reaction_energy_eV": {"rev-vdW-DF2": 0.86, "r²SCAN+rVV10": 0.95, "optB88-vdW": 0.8, "RPBE": 0.71, "range": "0.24 eV, 29% of their mean size (0.15 eV without RPBE)", "signs": "agree"}, "rates": {"about": "By transition-state theory, at kT/h over the highest in free energy of the top and the two sides, with no tunnelling, diffusion or count of equivalent paths. Where two fragments meet, a constant is per site, and is to be multiplied by both coverages. The adsorbate's atoms vibrate harmonically on a rigid slab, with imaginary modes and those under 50 cm⁻¹ raised to that, which understates the entropy of what is loosely bound.", "°C": [200, 300, 400], "forward": {"rev-vdW-DF2_zero_point_change_to_the_top_eV": -0.06, "rev-vdW-DF2_prefactor_over_the_top_at_300_°C_per_s": "2.8e+13", "log10_rate_constant_per_s": {"rev-vdW-DF2": [1.5, 3.7, 5.2], "r²SCAN+rVV10": [0.5, 2.8, 4.5], "optB88-vdW": [1.4, 3.6, 5.2], "RPBE": [2.0, 4.1, 5.5], "range": [1.5, 1.3, 1.0], "range_without_RPBE": [1.0, 0.9, 0.7]}}, "backward": {"rev-vdW-DF2_zero_point_change_to_the_top_eV": -0.05, "rev-vdW-DF2_prefactor_over_the_top_at_300_°C_per_s": "3.4e+12", "log10_rate_constant_per_s": {"rev-vdW-DF2": [9.8, 10.3, 10.7], "r²SCAN+rVV10": [9.7, 10.2, 10.6], "optB88-vdW": [9.1, 9.7, 10.1], "RPBE": [8.7, 9.3, 9.8], "range": [1.1, 1.0, 0.9], "range_without_RPBE": [0.7, 0.6, 0.6]}}}, "in_rev-vdW-DF2": {"apart": {"MoHO2Br*": "Mo to 4 Mo; Br to 3 Mo; H to 1 Mo; O to 2 Mo; O to 3 Mo", "H*": "H to 3 Mo", "MoO2Br*": "Mo to 4 Mo; Br to 1 Mo; O to 3 Mo (×2)", "H2*": "H to 1 Mo (×2)"}, "along_the_path": {"before": {"eV_against_the_top_on_the_structures_mesh": -1.2, "parting_Mo1–H3_Å": 1.86, "forming_H3–H6_Å": 3.19, "bonded": "Mo to 4 Mo; Br to 3 Mo; H to 1 Mo; O to 2 Mo; O to 3 Mo; H to 3 Mo"}, "top": {"eV_against_the_top_on_the_structures_mesh": 0.0, "parting_Mo1–H3_Å": 3.01, "forming_H3–H6_Å": 0.97, "bonded": "Mo to 4 Mo; Br to 3 Mo; H to 1 Mo (×2); O to 2 Mo; O to 3 Mo"}, "after": {"eV_against_the_top_on_the_structures_mesh": -0.06, "parting_Mo1–H3_Å": 3.36, "forming_H3–H6_Å": 0.86, "bonded": "Mo to 4 Mo; Br to 3 Mo; H to 1 Mo (×2); O to 2 Mo; O to 3 Mo"}}, "at_the_top": {"bonds_to_the_slab_Å": {"Mo1–Mo(s)": [2.4, 2.57, 2.64, 3.11], "Br2–Mo(s)": [2.78, 2.8, 2.84], "H3–Mo(s)": [1.89], "O4–Mo(s)": [2.05, 2.14], "O5–Mo(s)": [2.12, 2.12, 2.15], "H6–Mo(s)": [1.84]}, "own_bonds_Å": {"Mo1–Br2": 2.81, "Mo1–O4": 1.99, "Mo1–O5": 2.21, "H3–H6": 0.97}, "bader_charge_e": -2.22, "bader_charges_e": {"Mo1": 0.76, "Br2": -0.53, "H3": -0.12, "O4": -1.07, "O5": -1.1, "H6": -0.16}, "work_function_eV": {"clean": 4.84, "with_it": 4.42}, "d_band_centre_of_the_bonded_atoms_when_clean_eV": -0.21, "largest_move_of_a_slab_atom_Å": 0.15, "wavenumbers_cm-1": "355i 66 72 110 144 150 212 255 283 307 315 408 433 443 521 806 1528 1715", "structure_Å": "Mo1 0.00 0.00 1.83; Br2 2.76 -0.25 2.30; H3 0.25 2.99 1.66; O4 -1.98 -0.02 1.67; O5 0.01 -2.16 1.40; H6 0.47 3.93 1.78; Mo(s) -1.35 -1.27 0.05; Mo(s) -2.25 1.31 0.14; Mo(s) 1.47 -1.30 0.07; Mo(s) 0.54 1.41 -0.03; Mo(s) 4.17 -1.29 0.06; Mo(s) 3.25 1.32 0.04; Mo(s) -0.36 3.92 0.14; Mo(s) -0.35 -3.80 0.10"}}, "run_times": ["a search for a fragment's poses with the learned potential PET-MAD (69 atoms): 610 s on 16 vCPUs (Intel Xeon).", "a search for a step's saddles with the learned potential PET-MAD (70 atoms): 1,395 s on 16 vCPUs (Intel Xeon).", "rev-vdW-DF2 search for a saddle and its ends in our DFT code, with the learned potential PET-MAD choosing the steps, 2 runs (70 atoms): 661 to 2,274 s each on 16 vCPUs (AMD EPYC, Intel Xeon).", "rev-vdW-DF2 relaxation of a slab in our DFT code (64 atoms): 29 s on 16 vCPUs (AMD EPYC).", "rev-vdW-DF2 single point on a slab in our DFT code, with a search for lower electronic states, 3 runs (64 to 70 atoms): 19 to 285 s each on 16 vCPUs (AMD EPYC).", "r²SCAN+rVV10 single point on a slab in our DFT code, with a search for lower electronic states, 2 runs (64 to 70 atoms): 123 to 244 s each on 16 vCPUs (AMD EPYC, Intel Xeon).", "optB88-vdW single point on a slab in our DFT code, with a search for lower electronic states, 2 runs (64 to 70 atoms): 37 to 284 s each on 16 vCPUs (AMD EPYC, Intel Xeon).", "RPBE single point on a slab in our DFT code, with a search for lower electronic states, 2 runs (64 to 70 atoms): 32 to 51 s each on 16 vCPUs (AMD EPYC).", "searches for saddles and their ends with a learned potential, and not DFT (70 atoms): 14 s on one shared H100.", "rev-vdW-DF2 force constants of an adsorbate by finite differences in our DFT code (70 atoms): 603 s on 16 vCPUs (Intel Xeon)."]}